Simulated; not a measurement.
{"formula": "SiC", "space_group": "P6_3mc", "property": "point defect", "of": {"defect": "Ni on C's site", "site": ["C", "2a", 0, 0, 0.1874]}, "method": {"name": "r²SCAN supercell at one k-point, searched from several starting structures in PBEsol, corrected for its size, and set against HSE06's band edges, with the energies of the states that are stable or nearly so from a larger supercell of 184 atoms", "program": "VASP 6.6.1, with our DFT code for the band edges and the permittivity, and pydefect 0.10.1 for the correction", "known_error": "Twenty-nine levels of Ti to Cu, nearly all in tetrahedral semiconductors, were 0.2 eV from measured ones on average, but both in gaps of over 3.5 eV were 0.8 too high; formation energies were 0.5 eV off for Schottky and Frenkel pairs, nearly all in halides, and a like calculation of neutral oxygen vacancies was 0.8 eV off; those tests had no larger supercell. This method failed a later check on 3d metals on a host atom's site, though it would have passed without the cases in Ge. It missed 8 of 35 measured levels, and we allowed at most a fifth. With each missed one put at a band edge, it was off by 19% of the gap on average, and a guess of mid-gap by 23%. That leaves out 10 more, which it hadn't been run for. Of the 19 in hosts other than Ge it missed 1, and was off by 10%, against that guess's 24%."}, "notes": ["Only the nearest neighbours are listed, so longer bonds may be left out. An element's sites are numbered in the order in which the structure lists them. HSE06 often makes so wide a gap too narrow, by a few tenths of an eV or, in the widest, by over 2 eV, so levels may lie further from one edge or both than is given, and one just inside the true gap may be missed. The edges' error also passes into the formation energies of charged states, and of those with a shallow or localised carrier.", "The remaining notes are on the crystal's structure and ground state.", "A crystal with this formula and space group has been made, but this one began from another, predicted structure, and needn't have the same arrangement of atoms.", "The gap in r²SCAN is typically 20 to 30% too narrow, by our tests."], "caution": "Some of these results are doubtful; see the notes after them.", "values": {"host_band_gap_eV": 3.14, "stable_charges": [2, 1, 0, -1], "transition_levels": [{"charges": "+2/+1", "above_valence_band_eV": 1.53, "below_conduction_band_eV": 1.61}, {"charges": "+1/0", "above_valence_band_eV": 2.04, "below_conduction_band_eV": 1.1}, {"charges": "0/-1", "above_valence_band_eV": 2.81, "below_conduction_band_eV": 0.33}], "formation_energy_with_fermi_level_at_valence_band_top_eV": {"+2": 1.97, "+1": 3.5, "0": 5.54, "-1": 8.36, "-2": 11.6}, "formation_energy_with_fermi_level_in_mid_gap_eV": 5.07, "growth_for_these_energies": {"favours_the_defect": "most", "chemical_potentials_from_elements_at_0_K_eV": {"Ni": -0.64, "C": -0.28}, "in_equilibrium_with": ["solid NiSi from the Materials Project"]}, "unpaired_electrons": {"+2": 0, "+1": 1, "0": null, "-1": null}, "capture_of_a_carrier": {"charge_before": 2, "captures": "electron", "zero_phonon_line_eV": 1.61, "relaxation_energy_eV": 0.68, "mean_phonon_energy_meV": 46, "huang_rhys_factor": null, "classical_barrier_to_nonradiative_capture_eV": 0.32, "emission_peak_if_radiative_eV": 0.94, "emission_width_at_300_K_eV": 0.49}}, "structure": {"cell": {"a": 3.078, "c": 10.076}, "sites": [["Si", "2a", 0, 0, 0], ["Si", "2b", "1/3", "2/3", 0.2501], ["C", "2a", 0, 0, 0.1874], ["C", "2b", "1/3", "2/3", 0.4381]], "relaxed_in": "r²SCAN", "starting_structure": "a calculated one from the Alexandria database"}, "ground_state": {"method": "r²SCAN", "program": "our DFT code", "energy_above_hull_meV_per_atom": 0, "magnetic_order": "none"}, "notes_on_the_results": {"notes": ["Charges from +2 to −4 were calculated, in a supercell of 96 atoms whose images lie 10.1 Å apart. There, at one mean-value k-point, away from Γ, VASP relaxed 91 defect structures with PBEsol, and then, with r²SCAN, the best at each charge that the defect held. A relaxation stops, often at its first step in the second functional, once it is predicted to gain under 4 meV more in the first or 8 meV in the second, and that gain is counted. One that runs out of steps may have up to 50 meV left. The size correction (after Kumagai and Oba) uses a static permittivity of 9.8 to 10.4 by axis. Each of two sites of C had its own search through the charges. The numbers here are for the site C1, on which the defect costs least in r²SCAN, to within 0.05 eV, at a charge of 0.", "Aligned by the mean electrostatic potential, HSE06's valence-band top lies 0.49 eV below r²SCAN's, and its conduction-band bottom 0.04 eV above r²SCAN's, whose gap is 2.61 eV with the supercell's settings. Unless it is said below, a deep level stays put while those edges move, so its depth changes by that edge's shift.", "With r²SCAN, VASP also relaxed the states that are stable or nearly so in a larger supercell, of 184 atoms whose images lie 13.0 Å apart, and corrected them likewise. That changed their energies by −0.05 eV at +2, −0.05 eV at +1, −0.02 eV at 0, 0.00 eV at −1 and −0.05 eV at −2. The results include those changes, while the structures, the relaxation that follows a capture and any other state's energy are the first cell's. Counting from the valence-band top, the first cell alone gave (+2/+1) at 1.54 eV; (+1/0) at 2.01 eV; (0/−1) at 2.79 eV.", "At a charge of −1, with one unpaired electron and 37% of the atoms' spin on one Ni, it has 4 Si at 2.03 to 2.10 Å, where C had 4 Si at 1.89 Å, and lies 0.3 Å off the site. At a charge of 0, it has 4 Si at 2.06 to 2.12 Å, where C had 4 Si at 1.89 Å, and lies 0.3 Å off the site. At a charge of +1, with one unpaired electron and 60% of the atoms' spin on one Ni and two Si, it has 4 Si at 2.10 to 2.15 Å, where C had 4 Si at 1.89 Å. At a charge of +2, it has 3 Si at 2.11 Å and 3 C at 2.15 Å, where C had 4 Si at 1.89 Å (of which 1 Si is now 3.29 Å away), and lies 1.3 Å off the site.", "At a charge of −2 it or the atoms near it can rearrange, but the best such structure that was found misses being stable by 0.10 eV where it comes nearest: it has 4 Si at 2.01 to 2.06 Å, where C had 4 Si at 1.89 Å, and lies 0.3 Å off the site.", "At a charge of +2 the defect can capture an electron from the conduction-band bottom, which frees 1.61 eV. The atoms then move, by 8.9 amu^½ Å in mass-weighted distance, and give 0.68 eV to phonons, so the emission peaks at 0.94 eV. Of that relaxation, 0.09 eV is the correction for the cell's size, mostly for the ions' polarisation beyond it. The motion and its forces are only those within the cell. By the forces that set off that motion, the phonons' mean energy is 46 meV, and so the Huang–Rhys factor is 15. That makes the band 0.42 eV wide at half its height in the cold, and 0.49 eV at 300 K. The two states' parabolas cross 0.32 eV up, which is the classical barrier to capture without light. Any error in HSE06's gap passes into these energies. Stiff modes rule the phonons' mean energy, and far softer ones the atoms' motion, so that Huang–Rhys factor can't be trusted. This isn't the light of a transition within Ni's own d or f shells, which wasn't calculated. In our tests in GaN, this method's emission peaks were 0.15 to 0.9 eV too low.", "Where Ni has a partly filled d or f shell, its levels are less sure, since r²SCAN misplaces such a shell. The spin isn't settled, since in the first supercell, with two unpaired electrons the charge of 0 lies only about 0.12 eV higher than with none; and with three unpaired electrons the charge of −1 lies only about 0.10 eV higher than with one.", "The levels on the other site are only for information, and are from r²SCAN's energies in the first supercell, counted from HSE06's valence-band top. On C2 it costs 0.09 eV more in mid-gap, and has (+2/+1) at 1.73 eV; (+1/0) at 1.77 eV; (0/−1) at 2.82 eV.", "With the Fermi level at the valence-band top, the formation energy is 15.74 eV at a charge of −3 and 20.14 eV at −4. By these runs those charges are never stable, and in a larger cell the defect may not keep them.", "The functionals r²SCAN, HSE06 and DD-RSH-CAM agree that this defect can turn positive (a donor level) or negative (an acceptor level), but not on its charges: in r²SCAN and HSE06 it is stable at a charge of +2, +1, 0 and −1; in DD-RSH-CAM at +2, +1, 0, −1 and −2. A level counts here however deep it is, and needn't dope the crystal. Of the levels that can be compared, (+2/+1) differs most: r²SCAN, HSE06 and DD-RSH-CAM put it 49%, 53% and 50% of the way up their gaps, and differ by 4% of the gap. These results aren't independent: each hybrid starts from r²SCAN's structures and spins and tries no other charge, and r²SCAN takes HSE06's band edges.", "Across a series of dopants on C's site in this crystal, r²SCAN, HSE06 and DD-RSH-CAM mostly agree on the trend of the levels that all three give as values. Among 26 dopants, 612 pairs of those levels have the same charges and lie at least 5% of the gap apart in some functional, and all three put 551 of these pairs in the same order. That leaves out any level that one of them doesn't settle, on which they may agree less. On whether a dopant can turn positive, negative, both or neither anywhere in the gap, they agree for 20 of the 24 whose stable charges all three give."]}, "run_times": {"this_property": ["Our DFT code, r²SCAN single point (8 atoms, 192 k-points): 10 s on 4 vCPUs (Intel Xeon).", "Our DFT code, HSE06 single point with band energies (8 atoms, 192 k-points, bands at 2 k-points): 10 s on 16 vCPUs (Intel Xeon).", "Our DFT code, r²SCAN single point with band energies (8 atoms, 300 k-points, bands at 4 k-points): 7 s on 4 vCPUs (Intel Xeon).", "Our DFT code, r²SCAN DFPT Γ-point phonons, permittivity and Born charges with their ground state (8 atoms, 192 k-points, further k-points of its own for the field's response): 13 s on 16 vCPUs (Intel Xeon).", "pydefect, finite-size charge corrections, 94 runs: 1 to 4 s each on 4 vCPUs, summing to 3.9 min.", "Its runs, timed or not, include those on the perfect crystal, and any on an element, but not those behind its hull of competing phases."]}}